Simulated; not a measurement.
{"formula": "Fr2ZrW3O12", "space_group": "C2", "property": "point defect", "of": {"defect": "O vacancy", "site": ["O", "4c", 0.1275, 0.6922, 0.6924]}, "method": {"name": "HSE06 supercell at one k-point, with the atoms held where r²SCAN left them after a search in PBEsol, and corrected for its size", "program": "VASP 6.6.1, with our DFT code for the band gap and the permittivities, and pydefect 0.10.1 for the correction", "known_error": "Seven anion vacancies' levels were 0.5 eV from measured ones on average."}, "notes": ["The remaining notes are on the crystal's structure and ground state.", "Nearly all the compounds of Fr from which the hull is built are copies of like elements' compounds, so a missing competing phase is likelier than usual.", "In a wide-gap oxide of Ti, V, Nb, Ta, Mo or W, the gap in r²SCAN is typically 0 to 15% below the measured edge of absorption, by our tests."], "caution": "Some of these results are doubtful; see the notes after them.", "values": {"host_band_gap_eV": 4.39, "stable_charges": [2, 1, 0], "further_charges_may_be_stable": true, "transition_levels": [{"charges": "+2/+1", "above_valence_band_eV": 3.62, "below_conduction_band_eV": 0.76}, {"charges": "+1/0", "above_valence_band_eV": 3.81, "below_conduction_band_eV": 0.57}]}, "structure": {"cell": {"a": 12.809, "b": 7.478, "c": 7.409, "beta": 124.93}, "sites": [["Fr", "4c", 0.1274, 0, 0.3775], ["Zr", "2a", 0, 0.5262, 0], ["W", "2b", 0, 0.4798, 0.5], ["W", "4c", 0.247, 0.735, 0.9796], ["O", "4c", 0.0617, 0.5257, 0.3288], ["O", "4c", 0.1214, 0.3238, 0.689], ["O", "4c", 0.1275, 0.6922, 0.6924], ["O", "4c", 0.1316, 0.3288, 0.0577], ["O", "4c", 0.1354, 0.718, 0.0659], ["O", "4c", 0.1901, 0.0125, 0.9399]], "relaxed_in": "r²SCAN", "starting_structure": "a guess, made by putting other elements into another crystal's structure, with its cell estimated from like compounds, by learned potentials and a fit to DFT's volumes"}, "ground_state": {"method": "r²SCAN", "program": "our DFT code", "energy_above_hull_meV_per_atom": 0, "magnetic_order": "none"}, "notes_on_the_results": {"notes": ["Charges from +2 to 0 were calculated, in a supercell of 72 atoms whose images lie 10.5 Å apart. There, at one mean-value k-point, away from Γ, VASP relaxed seven defect structures with PBEsol, and then, with r²SCAN, the best at each charge that the defect held. A relaxation stops, often at its first step in the second functional, once it is predicted to gain under 4 meV more in the first or 8 meV in the second, and that gain is counted. One that runs out of steps may have up to 50 meV left. The size correction (after Kumagai and Oba) uses a static permittivity of 19 to 26 by axis. Of three sites it is on the one that is lowest at a charge of +2, by 0.33 and 0.44 eV in PBEsol. Its other charges were started only there, and on another site its levels may differ. Of the six sites that O has, only three were calculated.", "VASP then ran HSE06 on four of the defect's structures and on the perfect cell, with the atoms held. Those are the states that were stable in r²SCAN or might become so, and the hybrid hasn't tested any other charge. The valence-band top is the perfect cell's highest level, moved by r²SCAN's step from its k-point to the true top, and the gap of 4.4 eV is HSE06's by our DFT code. These values leave out spin–orbit coupling, which narrows the ground state's gap by 0.05 eV.", "As the Fermi level rises through the gap, the defect's charge goes from +2 to +1, then 0. (+2/+1) lies 3.62 eV above the valence-band top and 0.76 eV below the conduction-band bottom. (+1/0) lies 3.81 eV above the valence-band top and 0.57 eV below the conduction-band bottom. No negative state was found to be stable in the gap.", "Counting from the valence-band top, the study from r²SCAN's energies, in the same gap, has (+2/+1) at 3.51 eV; (+1/0) not settled. That study's energy at a charge of +1 isn't plain r²SCAN's, whose self-interaction tends to spread a carrier. The trapped electron's energy is taken from its orbital, as calculated in the same structure without that carrier.", "At a charge of +2, its 2 nearest W (at first 1.80 to 2.13 Å away) move by 0.2 to 0.6 Å outwards. At a charge of +1, with one unpaired electron and 63% of the atoms' spin on one W, its 2 nearest W (at first 1.80 to 2.13 Å away) move by 0.2 to 0.5 Å outwards. At a charge of 0, its 2 nearest W (at first 1.80 to 2.13 Å away) move by 0.2 to 0.5 Å outwards.", "With self-interaction taken out, the study in r²SCAN traps an electron 0.87 eV from the conduction-band bottom, at a charge of +1. Methods can differ by half an eV or more on such a carrier, even on one structure.", "No run was made at a negative charge, since the search stops where PBEsol shows no level of the defect's own for more electrons, so such a state isn't ruled out.", "The charge +1 is stable by only 0.09 eV, which is within this method's error, so it may not be stable at all. In such a compound of W, HSE06's gap may be too wide as well as too narrow, and the levels' depths err with it."]}, "run_times": {"this_property": ["Our DFT code, r²SCAN single point (18 atoms, 3×3×3 k-mesh): 34 s on 4 vCPUs (Intel Xeon).", "Our DFT code, HSE06 single point with band energies (18 atoms, 16 k-points, bands at 2 k-points): 1.7 min on 16 vCPUs (Intel Xeon).", "Our DFT code, r²SCAN single point with band energies (18 atoms, 4×4×4 k-mesh, bands at 4 k-points): 93 s on 4 vCPUs (Intel Xeon).", "Our DFT code, r²SCAN DFPT Γ-point phonons, permittivity and Born charges with their ground state (18 atoms, 3×3×3 k-mesh, 4×4×4 k-mesh for the field's response in a reduced basis): 8.2 min on 16 vCPUs (AMD EPYC).", "pydefect, finite-size charge corrections, 13 runs: 1 to 4 s each on 4 vCPUs, summing to 28 s.", "Its runs, timed or not, include those on the perfect crystal, and the semilocal search for the defect's structures."]}}